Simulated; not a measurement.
{"formula": "Pd3Sn2Sb", "space_group": "Cmcm", "property": "Bader charges", "method": {"name": "r²SCAN, with Bader's analysis of the density", "program": "our DFT code", "known_error": "In our tests on over 100 crystals, our DFT code's and VASP's mean charges of an element differed by 0.01 e in the median, and by about 0.3 e at most, in perchlorates, where our DFT code's match a calculation with all the electrons."}, "notes": ["A Bader charge is not an oxidation state: in a salt it's usually smaller, and in an alloy it also counts how the atoms share the space.", "Our own script averages the atoms' charges, and gives any maximum of the density on a bond between two like atoms of a non-metal or metalloid to those atoms.", "Electrons between the atoms, as in an electride, count as an atom's unless the density has a maximum there.", "The values leave out spin–orbit coupling."], "structure": {"cell": {"a": 12.234, "b": 7.015, "c": 5.659}, "sites": [["Pd", "4a", 0, 0, 0], ["Pd", "8e", 0.3357, 0, 0], ["Sn", "8g", 0.1693, 0.1632, 0.25], ["Sb", "4c", 0, 0.6717, 0.25]], "relaxed_in": "r²SCAN", "starting_structure": "a calculated one from the Alexandria database"}, "values": {"mean_charges_e": {"Pd": -0.56, "Sn": 0.64, "Sb": 0.39}, "mean_basin_volumes_Å3": {"Pd": 19.3, "Sn": 20.6, "Sb": 22.4}}, "ground_state": {"method": "r²SCAN", "program": "our DFT code", "energy_above_hull_meV_per_atom": 4, "magnetic_order": "none"}, "run_times": {"this_property": ["Our DFT code, r²SCAN single point with Bader charges (12 atoms, 360 k-points): 63 s on 4 vCPUs (AMD EPYC)."]}}